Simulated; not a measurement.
{"formula": "Sr2MnScO6", "space_group": "Fm-3m", "property": "magnetic ground state among collinear orders", "method": {"name": "r²SCAN+U (U = 1.7 eV on Mn)", "program": "dft", "known_error": "On oxides and halides with a U in our tests, it told rightly whether a magnet has a net moment or is an antiferromagnet in 158 of 184, missed measured ordered moments by 0.3 μB on average, and gave an order to 10 of 11 that really have none. Its competing phases and elements may have used any of our builds. Put on one zero, their energies agreed within 0.13 meV per atom in nine of ten, but about one magnetic run in fifty ended in another state."}, "notes": ["The moments are spins alone, and a site's is that within a sphere whose radius is about 0.4 of its atom's shortest bond."], "caution": "Some of these results are doubtful; see the notes after them.", "structure": {"cell": {"a": 7.88}, "sites": [["Sr", "8c", 0.25, 0.25, 0.25], ["Mn", "4a", 0, 0, 0], ["Sc", "4b", 0.5, 0.5, 0.5], ["O", "24e", 0.2388, 0, 0]], "relaxed_in": "r²SCAN+U (U = 1.7 eV on Mn)", "starting_structure": "a calculated one from the Alexandria database"}, "values": {"magnetic_order": "ferromagnetic", "kind_of_order_is_decided_in_this_method": true, "net_moment_μB_per_formula_unit": 4.0, "magnetisation_T": 0.38, "site_moments_μB": {"Mn": 2.49, "O": 0.18}, "spin_polarisation_at_fermi_level_percent": -99, "whole_band_gap_of_the_insulating_spin_eV": 3.12, "list_of_orders": [{"order": "parallel spins", "energy_meV_per_magnetic_atom": 0}, {"order": "spins opposed in 1/4 of the Mn–Mn pairs at 5.57 Å", "energy_meV_per_magnetic_atom": 24}, {"order": "spins opposed in half of the Mn–Mn pairs at 5.57 Å", "energy_meV_per_magnetic_atom": 42}, {"order": "spins opposed in 2/3 of the Mn–Mn pairs at 5.57 Å", "energy_meV_per_magnetic_atom": 46}]}, "ground_state": {"method": "r²SCAN+U", "program": "dft", "energy_above_hull_meV_per_atom": 22}, "notes_on_the_results": {"notes": ["By their coarse meshes of k-points, the list's energies can be several meV off.", "The polarisation is averaged over about 0.1 eV, and is negative since it favours the minority spin.", "This is the lowest state found from 12 collinear starts. The list's distances and energies, per Mn, are from rougher runs with fewer k-points, on the structure relaxed from parallel spins. With the two compared states relaxed and with the full k-points, the best other state of short period (spins opposed in half of the pairs at 5.57 Å) lies 39 meV per Mn higher. An order that turns over less often, as with two layers up and two down, or unevenly, as with one spin in four, lies closer to parallel spins, at +21 meV per Mn with the full k-points, but isn't counted as the best other state. The list leaves out the state without moments, which lies at +2260.", "The Mn ions lie on a symmetry axis and, by a rough count from the net moment, may have their d level partly filled. Uniform strains that split it led to no clearly lower state, but no run started from a Jahn–Teller distortion that alternates from ion to ion. So r²SCAN+U could have missed a gap that needs such a distortion, or an order of the orbitals or charges.", "The electrons with a U may settle in several states, and this is the lowest that a search found in this cell.", "It is a half-metal, with its gap in the majority spin.", "The crystal comes out as a metal with its U, which suits insulators: a U favours moments, and an order of charges or orbitals that would open a gap can be missed."]}}